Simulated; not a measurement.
{"material": "VCoSi on c-BN(001)", "family": "contacts to nitride semiconductors", "design": {"semiconductor": "c-BN", "face": "(001)", "contact": "VCoSi"}, "name": "VCoSi on c-BN(001)", "semiconductor": "c-BN", "semiconductor_face": "(001)", "contact": "VCoSi", "contact_structure": "relaxed from COD 8102916", "contact_space_group": "Pnma", "spin": "none, so any magnetic order is left out", "terminating_element": null, "segregated_element": null, "method": "Periodic cells of alternating semiconductor and contact, each with two interfaces and its own orientation of the contact, which takes the strain. The learned potential PET-MAD chose each cell's endings and arrangement. Our DFT code then relaxed all but the semiconductor's middle in r²SCAN (PAW, 480 eV). A barrier joins r²SCAN's Fermi level to the bulk's HSE06 band edges through the electrostatic potential in that middle, with spin–orbit coupling in the valence edge. It and the interface energy are means of the cell's two interfaces. The interface energy is against the bulk semiconductor and the strained contact, whose strain energy is the learned potential's, at the chemical potentials given, which are in the middle of any range that is left free, and against the pure element for any added atoms. That with no reservoir has each cell at the potentials that favour it least, of those that the two crystals allow. A relaxation has settled once its forces are under 0.12 eV/Å and the next step promises under 0.03 eV, or once they are under 0.35 eV/Å and two steps have gained under 0.03 eV.", "check_against_measurements": {"summary": "This method failed its comparison with measurements on such contacts. Against published electron barriers of 13 contacts on GaN and AlN, it was 1.16 eV off (root mean square), though studies of n-type and p-type layers differ by more than that among themselves. Within one study, the difference between two contacts was 1.00 eV off, which is worse than the 0.42 eV of predicting none. AlGaN₂, BN, most compounds and interface energies are unchecked. That comparison came before the search was made to favour stoichiometric faces, and a rerun of most of its cases was still worse than predicting none. The calculated gaps of GaN and AlN are 3.15 and 5.61 eV, against a measured 3.43 (Liu et al., MRS Proceedings) and 6.02 (Physical Review B 82, 075208, 2010). So these values are this method's, and aren't known to be a real contact's.", "properties": {}}, "notes": ["every interface is clean and at 0 K; the search lets the outer 3 to 4 Å of each crystal mix, which for a reactive metal can take up most or all of the contact, as that may be only 11 Å thick", "the search is short and can miss the lowest arrangement, and the barriers have no image lowering or band bending", "the k-mesh is shifted to leave out the zone's centre, so states at a band's very edge aren't sampled; a negative barrier means that the Fermi level lies in the band, and its size is rough", "VASP supplied the band edges' small steps from the k-mesh to the true extrema, and the spin–orbit shift", "in choosing the cells, any more or less N than a stoichiometric face has was priced at whichever end of the semiconductor's range of chemical potentials favours it least"], "electron_barrier_eV": 3.07, "hole_barrier_eV": 2.71, "hse06_band_gap_eV": 5.78, "interface_energy_J_per_m2": 4.38, "interface_energy_with_no_reservoir_J_per_m2": 4.59, "values_are": "means over the cells", "cells_without_a_result": 0, "barrier_standard_error_eV": 0.27, "barrier_standard_error_is": "from the difference between a cell's two interfaces", "chemical_potentials_against_the_elements_eV": {"B": -1.32, "N": -1.32, "V": -0.55, "Co": -0.55, "Si": -0.55}, "cells": [{"contact_face": "(100)", "contact_strains_percent": [6.8, 2.8], "area_angstrom2": 52.2, "formula": "B68Co22N68Si23V23", "electron_barrier_eV": 3.2, "hole_barrier_eV": 2.58, "interface_energy_J_per_m2": 4.37, "rough_electron_barriers_at_the_semiconductors_upper_and_lower_faces_from_the_field_in_its_middle_eV": [3.69, 2.71], "k_mesh": [4, 4, 1], "largest_force_eV_per_angstrom": 0.202, "relaxation_settled": true, "thickest_mixed_layer_angstrom": 0.0, "contact_atoms": 68, "contact_atoms_over_3.6_angstrom_from_the_semiconductors": 43, "structure_from_the_learned_potential": {"lattice_angstrom": [[5.11, 5.11, 0.0], [-5.11, 5.11, 0.0], [-0.636, -0.229, 31.699]], "species": ["Co", "Co", "Si", "Si", "Si", "Co", "Si", "Co", "V", "V", "V", "V", "Co", "Si", "Co", "Si", "N", "N", "N", "N", "B", "B", "B", "B", "B", "B", "B", "B", "N", "N", "N", "N", "N", "N", "N", "N", "B", "B", "B", "B", "B", "B", "B", "B", "N", "N", "N", "N", "N", "N", "N", "N", "B", "B", "B", "B", "B", "B", "B", "B", "N", "N", "N", "N", "N", "N", "N", "N", "B", "B", "B", "B", "B", "B", "B", "B", "N", "N", "N", "N", "N", "N", "N", "N", "B", "B", "B", "B", "B", "B", "B", "B", "N", "N", "N", "N", "N", "N", "N", "N", "B", "B", "B", "B", "B", "B", "B", "B", "N", "N", "N", "N", "N", "N", "N", "N", "B", "B", "B", "B", "B", "B", "B", "B", "N", "N", "N", "N", "N", "N", "N", "N", "B", "B", "B", "B", "B", "B", "B", "B", "N", "N", "N", "N", "N", "N", "N", "N", "B", "B", "B", "B", "Si", "V", "V", "V", "Co", "Si", "Si", "Si", "Co", "Co", "Si", "Co", "V", "V", "V", "V", "Co", "Co", "Si", "Si", "Si", "Si", "Co", "Co", "V", "V", "V", "V", "Co", "Co", "Si", "Si", "Si", "Si", "Co", "Co", "V", "V", "V", "V", "Co", "Co", "Si", "Si", "Si", "Si", "Co", "Co", "V", "V", "V", "V"], "cartesian_positions_angstrom": [[2.042, 7.062, -11.741], [-0.437, 9.561, -11.739], [2.49, 4.949, -11.432], [-0.146, 7.35, -11.176], [-1.448, 3.463, -11.201], [0.885, 3.316, -11.075], [-4.055, 6.051, -10.99], [-1.763, 5.717, -10.896], [1.519, 8.635, -9.804], [-1.179, 1.336, -9.704], [3.339, 3.623, -9.627], [1.309, 5.504, -9.25], [-0.695, 3.974, -9.14], [1.182, 2.674, -8.96], [-3.779, 5.44, -8.806], [-1.538, 5.956, -8.785], [3.113, 5.131, -8.474], [1.284, 7.539, -8.186], [-1.276, 2.52, -8.057], [-1.278, 7.544, -8.024], [0.052, 7.629, -7.279], [2.529, 7.646, -7.28], [0.271, 5.082, -7.23], [2.366, 5.134, -7.201], [-4.817, 5.133, -7.149], [-0.116, 2.546, -7.153], [-2.784, 5.139, -7.129], [-2.467, 7.677, -7.124], [0.014, 8.954, -6.371], [-2.57, 3.845, -6.34], [0.021, 6.36, -6.336], [0.023, 3.83, -6.329], [2.531, 3.843, -6.323], [0.005, 1.269, -6.312], [2.539, 6.39, -6.306], [-2.58, 6.403, -6.269], [-1.279, 3.843, -5.421], [3.844, 3.854, -5.431], [3.812, 6.374, -5.403], [-3.826, 3.826, -5.398], [-1.247, 6.374, -5.408], [1.279, 6.391, -5.397], [1.276, 3.82, -5.387], [1.269, 1.285, -5.356], [-1.26, 7.674, -4.541], [-1.286, 2.558, -4.533], [3.827, 5.103, -4.518], [-1.277, 5.105, -4.52], [1.275, 7.668, -4.516], [1.284, 5.103, -4.508], [-3.838, 5.106, -4.507], [1.272, 2.555, -4.497], [5.107, 5.105, -3.603], [-0.012, 2.563, -3.607], [-2.555, 2.558, -3.608], [-2.555, 5.106, -3.603], [2.564, 2.559, -3.607], [2.553, 5.107, -3.596], [0.005, 5.106, -3.603], [0.006, 7.668, -3.607], [0.0, 1.278, -2.71], [0.0, 3.832, -2.71], [-2.555, 3.832, -2.71], [-2.555, 6.387, -2.71], [2.555, 3.832, -2.71], [2.555, 6.387, -2.71], [0.0, 6.387, -2.71], [0.0, 8.942, -2.71], [-3.832, 3.832, -1.807], [1.278, 1.278, -1.807], [3.832, 6.387, -1.807], [-1.278, 3.832, -1.807], [-1.278, 6.387, -1.807], [3.832, 3.832, -1.807], [1.278, 3.832, -1.807], [1.278, 6.387, -1.807], [-3.832, 5.11, -0.903], [1.278, 2.555, -0.903], [-1.278, 2.555, -0.903], [-1.278, 5.11, -0.903], [-1.278, 7.665, -0.903], [3.832, 5.11, -0.903], [1.278, 5.11, -0.903], [1.278, 7.665, -0.903], [-2.555, 2.555, 0.0], [-2.555, 5.11, 0.0], [5.11, 5.11, 0.0], [0.0, 2.555, 0.0], [0.0, 5.11, 0.0], [0.0, 7.665, 0.0], [2.555, 2.555, 0.0], [2.555, 5.11, 0.0], [-2.555, 3.832, 0.903], [-2.555, 6.387, 0.903], [0.0, 1.278, 0.903], [0.0, 3.832, 0.903], [0.0, 6.387, 0.903], [0.0, 8.942, 0.903], [2.555, 3.832, 0.903], [2.555, 6.387, 0.903], [3.832, 6.387, 1.807], [-1.278, 3.832, 1.807], [-3.832, 3.832, 1.807], [1.278, 1.278, 1.807], [1.278, 3.832, 1.807], [1.278, 6.387, 1.807], [-1.278, 6.387, 1.807], [3.832, 3.832, 1.807], [-1.278, 2.555, 2.71], [-1.278, 5.11, 2.71], [-3.832, 5.11, 2.71], [1.278, 2.555, 2.71], [1.278, 5.11, 2.71], [1.278, 7.665, 2.71], [-1.278, 7.665, 2.71], [3.832, 5.11, 2.71], [5.117, 5.096, 3.605], [0.001, 2.562, 3.596], [2.553, 7.669, 3.602], [-2.555, 5.109, 3.609], [2.553, 2.547, 3.601], [2.556, 5.111, 3.604], [-0.001, 5.118, 3.618], [0.001, 7.653, 3.621], [2.547, 3.824, 4.499], [0.019, 1.266, 4.493], [-0.012, 3.836, 4.5], [2.561, 6.399, 4.498], [-2.545, 3.833, 4.51], [-0.006, 6.381, 4.521], [-2.565, 6.384, 4.512], [0.01, 8.939, 4.522], [-1.26, 1.319, 5.358], [-1.283, 8.902, 5.375], [1.251, 3.828, 5.393], [1.282, 1.292, 5.413], [-1.287, 6.397, 5.421], [1.323, 8.899, 5.428], [1.282, 6.393, 5.432], [-1.295, 3.845, 5.433], [-1.143, 2.572, 6.278], [1.272, 5.09, 6.275], [1.275, 2.555, 6.302], [-1.277, 7.672, 6.291], [1.358, 7.647, 6.288], [3.819, 5.143, 6.297], [-1.378, 5.12, 6.346], [-3.85, 5.095, 6.394], [2.484, 4.859, 7.095], [0.076, 2.671, 7.158], [-0.051, 10.157, 7.17], [-2.575, 5.263, 7.244], [0.116, 7.729, 7.472], [3.409, 6.623, 7.837], [2.534, 2.57, 7.866], [-0.144, 5.146, 7.954], [-0.756, 9.323, 8.838], [0.525, 0.998, 9.049], [-2.117, 3.503, 9.126], [2.093, 4.73, 9.052], [0.139, 3.177, 9.274], [-2.475, 5.639, 9.355], [-0.796, 7.091, 9.604], [1.438, 6.926, 9.432], [0.807, 8.997, 10.399], [3.567, 6.262, 10.482], [2.591, 3.193, 10.781], [0.386, 5.294, 10.802], [0.879, 1.025, 11.335], [-1.729, 3.706, 11.333], [-1.995, 5.932, 11.727], [0.372, 3.135, 11.846], [4.289, 4.583, 12.129], [1.779, 7.166, 11.955], [-0.425, 7.48, 12.405], [2.043, 4.924, 12.535], [-3.519, 4.345, 13.152], [-1.126, 1.755, 13.224], [2.043, 2.274, 13.524], [-0.543, 4.847, 13.529], [4.004, 4.279, 14.283], [1.462, 6.851, 14.195], [-0.769, 7.147, 14.636], [1.754, 4.597, 14.71], [0.508, 0.763, 14.885], [-2.053, 3.333, 14.918], [-2.374, 5.558, 15.345], [0.177, 2.995, 15.354], [0.758, 8.662, 16.032], [3.308, 6.148, 16.027], [2.779, 3.006, 16.373], [0.222, 5.642, 16.393], [0.796, 1.07, 17.094], [-1.73, 3.638, 17.121], [-2.078, 5.864, 17.531], [0.496, 3.308, 17.55], [4.294, 4.522, 17.707], [1.77, 7.172, 17.754], [-0.47, 7.435, 18.26], [2.096, 4.938, 18.112], [-3.691, 4.362, 18.855], [-1.014, 1.657, 18.867], [2.059, 2.27, 19.277], [-0.526, 4.909, 19.242]]}, "structure_relaxed_in_r2scan": {"lattice_angstrom": [[5.11, 5.11, 0.0], [-5.11, 5.11, 0.0], [-0.624, -0.121, 31.761]], "species": ["Co", "Co", "Si", "Si", "Si", "Co", "Si", "Co", "V", "V", "V", "V", "Co", "Si", "Co", "Si", "N", "N", "N", "N", "B", "B", "B", "B", "B", "B", "B", "B", "N", "N", "N", "N", "N", "N", "N", "N", "B", "B", "B", "B", "B", "B", "B", "B", "N", "N", "N", "N", "N", "N", "N", "N", "B", "B", "B", "B", "B", "B", "B", "B", "N", "N", "N", "N", "N", "N", "N", "N", "B", "B", "B", "B", "B", "B", "B", "B", "N", "N", "N", "N", "N", "N", "N", "N", "B", "B", "B", "B", "B", "B", "B", "B", "N", "N", "N", "N", "N", "N", "N", "N", "B", "B", "B", "B", "B", "B", "B", "B", "N", "N", "N", "N", "N", "N", "N", "N", "B", "B", "B", "B", "B", "B", "B", "B", "N", "N", "N", "N", "N", "N", "N", "N", "B", "B", "B", "B", "B", "B", "B", "B", "N", "N", "N", "N", "N", "N", "N", "N", "B", "B", "B", "B", "Si", "V", "V", "V", "Co", "Si", "Si", "Si", "Co", "Co", "Si", "Co", "V", "V", "V", "V", "Co", "Co", "Si", "Si", "Si", "Si", "Co", "Co", "V", "V", "V", "V", "Co", "Co", "Si", "Si", "Si", "Si", "Co", "Co", "V", "V", "V", "V", "Co", "Co", "Si", "Si", "Si", "Si", "Co", "Co", "V", "V", "V", "V"], "cartesian_positions_angstrom": [[1.973, 7.062, -11.737], [-0.496, 9.556, -11.774], [2.424, 4.926, -11.452], [-0.226, 7.343, -11.188], [-1.494, 3.469, -11.198], [0.814, 3.303, -11.015], [-4.085, 6.04, -11.041], [-1.819, 5.698, -10.835], [1.452, 8.661, -9.858], [-1.184, 1.345, -9.671], [3.295, 3.629, -9.633], [1.326, 5.564, -9.286], [-0.73, 3.994, -9.104], [1.18, 2.678, -8.956], [-3.793, 5.444, -8.784], [-1.527, 5.985, -8.774], [3.096, 5.135, -8.477], [1.282, 7.551, -8.201], [-1.276, 2.522, -8.055], [-1.278, 7.561, -8.023], [0.056, 7.642, -7.296], [2.52, 7.648, -7.301], [0.192, 5.082, -7.228], [2.414, 5.134, -7.198], [-4.848, 5.133, -7.168], [-0.09, 2.533, -7.178], [-2.728, 5.134, -7.143], [-2.468, 7.675, -7.143], [0.011, 8.96, -6.37], [-2.561, 3.847, -6.345], [0.026, 6.365, -6.329], [0.018, 3.827, -6.321], [2.522, 3.838, -6.326], [0.004, 1.26, -6.308], [2.544, 6.386, -6.315], [-2.57, 6.399, -6.269], [-1.279, 3.847, -5.43], [3.842, 3.844, -5.439], [3.816, 6.377, -5.418], [-3.825, 3.83, -5.42], [-1.25, 6.378, -5.414], [1.285, 6.388, -5.41], [1.27, 3.823, -5.395], [1.271, 1.284, -5.373], [-1.267, 7.668, -4.528], [-1.279, 2.561, -4.525], [3.832, 5.103, -4.523], [-1.275, 5.112, -4.512], [1.273, 7.67, -4.519], [1.283, 5.106, -4.506], [-3.838, 5.106, -4.505], [1.275, 2.555, -4.498], [5.106, 5.107, -3.607], [-0.005, 2.557, -3.606], [-2.555, 2.557, -3.615], [-2.556, 5.108, -3.608], [2.561, 2.558, -3.608], [2.556, 5.107, -3.608], [0.006, 5.108, -3.608], [0.002, 7.669, -3.612], [0.0, 1.278, -2.71], [0.0, 3.832, -2.71], [-2.555, 3.832, -2.71], [-2.555, 6.387, -2.71], [2.555, 3.832, -2.71], [2.555, 6.387, -2.71], [0.0, 6.387, -2.71], [0.0, 8.942, -2.71], [-3.832, 3.832, -1.807], [1.278, 1.278, -1.807], [3.832, 6.387, -1.807], [-1.278, 3.832, -1.807], [-1.278, 6.387, -1.807], [3.832, 3.832, -1.807], [1.278, 3.832, -1.807], [1.278, 6.387, -1.807], [-3.832, 5.11, -0.903], [1.278, 2.555, -0.903], [-1.278, 2.555, -0.903], [-1.278, 5.11, -0.903], [-1.278, 7.665, -0.903], [3.832, 5.11, -0.903], [1.278, 5.11, -0.903], [1.278, 7.665, -0.903], [-2.555, 2.555, 0.0], [-2.555, 5.11, 0.0], [5.11, 5.11, 0.0], [0.0, 2.555, 0.0], [0.0, 5.11, 0.0], [0.0, 7.665, 0.0], [2.555, 2.555, 0.0], [2.555, 5.11, 0.0], [-2.555, 3.832, 0.903], [-2.555, 6.387, 0.903], [0.0, 1.278, 0.903], [0.0, 3.832, 0.903], [0.0, 6.387, 0.903], [0.0, 8.942, 0.903], [2.555, 3.832, 0.903], [2.555, 6.387, 0.903], [3.832, 6.387, 1.807], [-1.278, 3.832, 1.807], [-3.832, 3.832, 1.807], [1.278, 1.278, 1.807], [1.278, 3.832, 1.807], [1.278, 6.387, 1.807], [-1.278, 6.387, 1.807], [3.832, 3.832, 1.807], [-1.278, 2.555, 2.71], [-1.278, 5.11, 2.71], [-3.832, 5.11, 2.71], [1.278, 2.555, 2.71], [1.278, 5.11, 2.71], [1.278, 7.665, 2.71], [-1.278, 7.665, 2.71], [3.832, 5.11, 2.71], [5.118, 5.096, 3.612], [-0.0, 2.562, 3.61], [2.553, 7.666, 3.614], [-2.555, 5.108, 3.618], [2.55, 2.557, 3.612], [2.554, 5.113, 3.612], [-0.002, 5.116, 3.62], [0.002, 7.658, 3.623], [2.549, 3.834, 4.505], [0.013, 1.262, 4.501], [-0.014, 3.844, 4.507], [2.561, 6.397, 4.508], [-2.551, 3.832, 4.522], [-0.004, 6.384, 4.525], [-2.561, 6.386, 4.514], [0.018, 8.936, 4.527], [-1.26, 1.316, 5.366], [-1.289, 8.909, 5.388], [1.247, 3.832, 5.415], [1.288, 1.284, 5.417], [-1.292, 6.411, 5.442], [1.323, 8.885, 5.454], [1.278, 6.371, 5.46], [-1.285, 3.858, 5.446], [-1.151, 2.59, 6.284], [1.263, 5.075, 6.303], [1.262, 2.537, 6.305], [-1.287, 7.691, 6.292], [1.367, 7.624, 6.336], [3.819, 5.142, 6.296], [-1.379, 5.143, 6.348], [-3.849, 5.086, 6.394], [2.489, 4.892, 7.109], [0.072, 2.585, 7.174], [-0.052, 10.157, 7.16], [-2.556, 5.188, 7.246], [0.054, 7.74, 7.474], [3.196, 6.78, 7.793], [2.476, 2.578, 7.904], [-0.208, 5.187, 7.991], [-0.814, 9.414, 8.817], [0.404, 1.1, 8.972], [-2.166, 3.654, 9.098], [2.046, 4.793, 9.062], [0.063, 3.268, 9.332], [-2.581, 5.775, 9.426], [-0.824, 7.189, 9.582], [1.422, 7.039, 9.496], [0.775, 9.123, 10.386], [3.517, 6.332, 10.492], [2.543, 3.245, 10.786], [0.332, 5.406, 10.785], [0.814, 1.196, 11.281], [-1.749, 3.827, 11.293], [-2.071, 6.014, 11.778], [0.342, 3.281, 11.902], [4.237, 4.658, 12.135], [1.74, 7.276, 11.972], [-0.476, 7.559, 12.46], [2.006, 5.028, 12.58], [-3.606, 4.442, 13.165], [-1.163, 1.827, 13.23], [2.011, 2.404, 13.549], [-0.566, 4.984, 13.544], [3.949, 4.37, 14.286], [1.407, 6.95, 14.202], [-0.82, 7.248, 14.685], [1.707, 4.7, 14.747], [0.465, 0.857, 14.896], [-2.094, 3.437, 14.905], [-2.426, 5.644, 15.392], [0.132, 3.088, 15.397], [0.735, 8.776, 16.061], [3.276, 6.268, 16.032], [2.722, 3.107, 16.417], [0.172, 5.723, 16.425], [0.753, 1.179, 17.091], [-1.772, 3.739, 17.108], [-2.122, 5.966, 17.574], [0.439, 3.407, 17.6], [4.271, 4.643, 17.745], [1.728, 7.265, 17.796], [-0.507, 7.546, 18.3], [2.068, 5.033, 18.169], [-3.704, 4.462, 18.888], [-1.073, 1.768, 18.924], [2.005, 2.373, 19.308], [-0.587, 5.03, 19.294]]}}, {"contact_face": "(110)", "contact_strains_percent": [6.8, 4.9], "area_angstrom2": 52.2, "formula": "B73Co16N73Si16V18", "electron_barrier_eV": 2.94, "hole_barrier_eV": 2.84, "interface_energy_J_per_m2": 4.39, "rough_electron_barriers_at_the_semiconductors_upper_and_lower_faces_from_the_field_in_its_middle_eV": [2.72, 3.17], "k_mesh": [4, 4, 1], "largest_force_eV_per_angstrom": 0.333, "relaxation_settled": true, "thickest_mixed_layer_angstrom": 0.0, "contact_atoms": 50, "contact_atoms_over_3.6_angstrom_from_the_semiconductors": 26, "structure_from_the_learned_potential": {"lattice_angstrom": [[5.11, 5.11, 0.0], [-5.11, 5.11, 0.0], [0.549, -2.583, 29.174]], "species": ["V", "V", "Co", "Si", "Si", "Co", "V", "V", "Co", "Si", "V", "Si", "V", "Co", "B", "N", "N", "N", "N", "N", "B", "B", "B", "B", "B", "B", "B", "B", "N", "N", "N", "N", "N", "N", "N", "N", "B", "B", "B", "B", "B", "B", "B", "B", "N", "N", "N", "N", "N", "N", "N", "N", "B", "B", "B", "B", "B", "B", "B", "B", "N", "N", "N", "N", "N", "N", "N", "N", "B", "B", "B", "B", "B", "B", "B", "B", "N", "N", "N", "N", "N", "N", "N", "N", "B", "B", "B", "B", "B", "B", "B", "B", "N", "N", "N", "N", "N", "N", "N", "N", "B", "B", "B", "B", "B", "B", "B", "B", "N", "N", "N", "N", "N", "N", "N", "N", "B", "B", "B", "B", "B", "B", "B", "B", "N", "N", "N", "N", "N", "N", "N", "N", "B", "B", "B", "B", "B", "B", "B", "B", "N", "N", "N", "N", "N", "N", "N", "N", "B", "B", "B", "B", "B", "B", "B", "B", "N", "N", "N", "N", "Co", "V", "V", "Si", "Si", "Co", "V", "V", "Co", "Si", "Si", "Co", "V", "V", "Co", "Si", "Si", "Co", "V", "V", "Co", "Si", "Si", "Co", "V", "V", "Co", "Si", "Si", "Co", "V", "V", "Co", "Si", "Si", "Co"], "cartesian_positions_angstrom": [[-2.611, 5.294, -11.691], [2.333, 5.427, -11.58], [-1.152, 2.838, -11.277], [-1.162, 8.502, -11.11], [-0.029, 5.045, -10.812], [-0.12, 0.412, -10.7], [1.49, 3.149, -10.452], [1.148, 8.333, -9.966], [-1.246, 6.517, -9.51], [3.454, 6.57, -9.507], [-1.76, 4.041, -9.45], [-3.523, 6.061, -9.309], [3.296, 4.123, -8.999], [1.363, 5.762, -8.943], [0.03, 10.07, -8.828], [1.32, 2.454, -8.225], [-1.32, 2.532, -8.127], [1.275, 7.561, -8.102], [-1.217, 5.2, -8.043], [-1.269, 7.718, -8.021], [0.01, 2.531, -7.352], [-2.575, 7.649, -7.248], [2.534, 7.651, -7.243], [0.017, 7.654, -7.232], [0.062, 5.17, -7.221], [2.326, 5.158, -7.194], [5.029, 5.079, -7.188], [-2.3, 5.134, -7.062], [-0.009, 1.249, -6.369], [0.034, 3.829, -6.372], [2.516, 3.847, -6.336], [-2.56, 3.851, -6.33], [0.013, 8.95, -6.319], [2.544, 6.386, -6.307], [-2.58, 6.381, -6.302], [0.015, 6.408, -6.271], [-1.237, 3.821, -5.42], [-1.286, 1.268, -5.426], [3.82, 3.838, -5.417], [1.263, 3.826, -5.42], [-3.85, 6.375, -5.408], [-3.829, 3.845, -5.4], [1.273, 6.4, -5.388], [-1.257, 6.393, -5.386], [-1.276, 2.546, -4.532], [-1.286, 7.669, -4.518], [1.27, 2.548, -4.52], [3.831, 5.11, -4.525], [-1.266, 5.104, -4.514], [-3.837, 5.112, -4.51], [1.281, 7.674, -4.507], [1.272, 5.108, -4.516], [5.104, 5.11, -3.605], [-0.004, 2.555, -3.608], [-2.554, 2.556, -3.606], [-2.553, 5.112, -3.605], [2.552, 2.552, -3.603], [2.552, 5.111, -3.611], [0.007, 5.107, -3.599], [0.0, 7.67, -3.6], [0.0, 1.278, -2.71], [0.0, 3.832, -2.71], [-2.555, 3.832, -2.71], [-2.555, 6.387, -2.71], [2.555, 3.832, -2.71], [2.555, 6.387, -2.71], [0.0, 6.387, -2.71], [0.0, 8.942, -2.71], [-3.832, 3.832, -1.807], [1.278, 1.278, -1.807], [3.832, 6.387, -1.807], [-1.278, 3.832, -1.807], [-1.278, 6.387, -1.807], [3.832, 3.832, -1.807], [1.278, 3.832, -1.807], [1.278, 6.387, -1.807], [-3.832, 5.11, -0.903], [1.278, 2.555, -0.903], [-1.278, 2.555, -0.903], [-1.278, 5.11, -0.903], [-1.278, 7.665, -0.903], [3.832, 5.11, -0.903], [1.278, 5.11, -0.903], [1.278, 7.665, -0.903], [-2.555, 2.555, 0.0], [-2.555, 5.11, 0.0], [5.11, 5.11, 0.0], [0.0, 2.555, 0.0], [0.0, 5.11, 0.0], [0.0, 7.665, 0.0], [2.555, 2.555, 0.0], [2.555, 5.11, 0.0], [-2.555, 3.832, 0.903], [-2.555, 6.387, 0.903], [0.0, 1.278, 0.903], [0.0, 3.832, 0.903], [0.0, 6.387, 0.903], [0.0, 8.942, 0.903], [2.555, 3.832, 0.903], [2.555, 6.387, 0.903], [3.832, 6.387, 1.807], [-1.278, 3.832, 1.807], [-3.832, 3.832, 1.807], [1.278, 1.278, 1.807], [1.278, 3.832, 1.807], [1.278, 6.387, 1.807], [-1.278, 6.387, 1.807], [3.832, 3.832, 1.807], [-1.278, 2.555, 2.71], [-1.278, 5.11, 2.71], [-3.832, 5.11, 2.71], [1.278, 2.555, 2.71], [1.278, 5.11, 2.71], [1.278, 7.665, 2.71], [-1.278, 7.665, 2.71], [3.832, 5.11, 2.71], [5.109, 5.1, 3.597], [0.004, 2.559, 3.595], [2.556, 7.67, 3.599], [-2.553, 5.1, 3.593], [2.552, 2.555, 3.594], [2.554, 5.106, 3.602], [0.003, 5.107, 3.6], [0.0, 7.663, 3.598], [-2.559, 6.39, 4.494], [-0.006, 1.279, 4.504], [-2.551, 3.827, 4.513], [-0.003, 6.386, 4.516], [0.0, 8.935, 4.513], [0.02, 3.83, 4.518], [2.545, 6.39, 4.511], [2.551, 3.825, 4.523], [-3.832, 6.335, 5.356], [-1.287, 6.354, 5.37], [-1.284, 1.287, 5.376], [-1.253, 3.824, 5.398], [1.272, 6.409, 5.399], [-1.274, 8.929, 5.404], [1.274, 8.922, 5.413], [1.278, 3.831, 5.433], [-1.293, 5.101, 6.27], [-3.828, 5.107, 6.283], [3.819, 5.071, 6.315], [1.276, 7.649, 6.324], [-1.25, 2.568, 6.324], [-1.278, 7.687, 6.332], [1.284, 5.11, 6.372], [1.272, 2.558, 6.395], [-2.53, 7.402, 7.063], [2.573, 5.374, 7.094], [-0.025, 2.152, 7.122], [-0.058, 5.267, 7.185], [0.034, 0.166, 7.192], [-2.554, 5.065, 7.202], [0.022, 7.477, 7.25], [-2.557, 2.593, 7.267], [-2.427, 6.381, 8.057], [2.685, 6.408, 8.09], [-2.667, 3.854, 8.1], [-0.18, 4.568, 8.461], [0.683, 9.053, 9.003], [-0.683, 0.959, 9.031], [-0.564, 6.375, 9.102], [-3.312, 6.105, 9.579], [1.087, 4.406, 9.639], [1.946, 6.582, 9.85], [-1.7, 3.951, 9.886], [3.423, 4.243, 10.575], [0.735, 2.572, 10.784], [0.231, 7.767, 10.901], [-1.325, 1.645, 11.199], [-1.903, 6.682, 11.235], [-4.48, 5.036, 11.641], [0.503, 5.299, 11.866], [2.066, 7.809, 12.163], [2.088, 3.295, 12.431], [-1.971, 4.741, 12.414], [3.111, 5.368, 12.828], [-0.347, 2.818, 13.163], [-0.556, 8.141, 13.256], [-3.118, 6.472, 13.573], [1.387, 6.506, 13.866], [-0.069, 0.383, 13.985], [-0.713, 5.478, 14.157], [-3.22, 3.853, 14.482], [1.639, 4.064, 14.756], [3.301, 6.622, 15.11], [-1.825, 7.221, 15.243], [-0.816, 3.582, 15.434], [-0.828, 9.286, 15.612], [0.838, 1.64, 15.982], [0.603, 6.944, 16.128], [-1.958, 5.307, 16.438], [2.551, 5.336, 16.783], [-3.996, 4.278, 16.793], [0.519, 4.266, 17.093]]}, "structure_relaxed_in_r2scan": {"lattice_angstrom": [[5.11, 5.11, 0.0], [-5.11, 5.11, 0.0], [0.449, -2.519, 29.116]], "species": ["V", "V", "Co", "Si", "Si", "Co", "V", "V", "Co", "Si", "V", "Si", "V", "Co", "B", "N", "N", "N", "N", "N", "B", "B", "B", "B", "B", "B", "B", "B", "N", "N", "N", "N", "N", "N", "N", "N", "B", "B", "B", "B", "B", "B", "B", "B", "N", "N", "N", "N", "N", "N", "N", "N", "B", "B", "B", "B", "B", "B", "B", "B", "N", "N", "N", "N", "N", "N", "N", "N", "B", "B", "B", "B", "B", "B", "B", "B", "N", "N", "N", "N", "N", "N", "N", "N", "B", "B", "B", "B", "B", "B", "B", "B", "N", "N", "N", "N", "N", "N", "N", "N", "B", "B", "B", "B", "B", "B", "B", "B", "N", "N", "N", "N", "N", "N", "N", "N", "B", "B", "B", "B", "B", "B", "B", "B", "N", "N", "N", "N", "N", "N", "N", "N", "B", "B", "B", "B", "B", "B", "B", "B", "N", "N", "N", "N", "N", "N", "N", "N", "B", "B", "B", "B", "B", "B", "B", "B", "N", "N", "N", "N", "Co", "V", "V", "Si", "Si", "Co", "V", "V", "Co", "Si", "Si", "Co", "V", "V", "Co", "Si", "Si", "Co", "V", "V", "Co", "Si", "Si", "Co", "V", "V", "Co", "Si", "Si", "Co", "V", "V", "Co", "Si", "Si", "Co"], "cartesian_positions_angstrom": [[-2.611, 5.31, -11.749], [2.361, 5.447, -11.594], [-1.087, 2.908, -11.304], [-1.132, 8.526, -11.139], [0.018, 5.096, -10.822], [-0.096, 0.456, -10.685], [1.483, 3.18, -10.428], [1.206, 8.347, -9.994], [-1.245, 6.52, -9.518], [3.457, 6.624, -9.536], [-1.679, 4.041, -9.45], [-3.486, 6.122, -9.318], [3.388, 4.141, -9.031], [1.397, 5.76, -8.986], [0.157, 10.024, -8.809], [1.325, 2.452, -8.213], [-1.309, 2.541, -8.129], [1.276, 7.562, -8.121], [-1.223, 5.191, -8.029], [-1.27, 7.733, -8.019], [0.019, 2.535, -7.35], [-2.572, 7.661, -7.259], [2.53, 7.644, -7.262], [0.022, 7.655, -7.245], [0.071, 5.153, -7.213], [2.367, 5.134, -7.213], [5.047, 5.073, -7.174], [-2.306, 5.132, -7.048], [-0.012, 1.25, -6.361], [0.026, 3.823, -6.36], [2.512, 3.836, -6.325], [-2.559, 3.843, -6.328], [0.009, 8.946, -6.311], [2.551, 6.38, -6.312], [-2.564, 6.384, -6.3], [0.02, 6.396, -6.28], [-1.242, 3.82, -5.425], [-1.286, 1.265, -5.431], [3.813, 3.837, -5.429], [1.264, 3.824, -5.424], [-3.844, 6.375, -5.421], [-3.836, 3.841, -5.411], [1.28, 6.396, -5.403], [-1.246, 6.396, -5.396], [-1.276, 2.551, -4.526], [-1.286, 7.669, -4.515], [1.268, 2.548, -4.518], [3.828, 5.104, -4.517], [-1.272, 5.107, -4.513], [-3.835, 5.107, -4.509], [1.279, 7.672, -4.507], [1.27, 5.107, -4.506], [5.105, 5.11, -3.612], [-0.002, 2.552, -3.616], [-2.558, 2.558, -3.614], [-2.554, 5.109, -3.61], [2.55, 2.554, -3.613], [2.548, 5.108, -3.615], [0.002, 5.108, -3.609], [-0.002, 7.671, -3.609], [0.0, 1.278, -2.71], [0.0, 3.832, -2.71], [-2.555, 3.832, -2.71], [-2.555, 6.387, -2.71], [2.555, 3.832, -2.71], [2.555, 6.387, -2.71], [0.0, 6.387, -2.71], [0.0, 8.942, -2.71], [-3.832, 3.832, -1.807], [1.278, 1.278, -1.807], [3.832, 6.387, -1.807], [-1.278, 3.832, -1.807], [-1.278, 6.387, -1.807], [3.832, 3.832, -1.807], [1.278, 3.832, -1.807], [1.278, 6.387, -1.807], [-3.832, 5.11, -0.903], [1.278, 2.555, -0.903], [-1.278, 2.555, -0.903], [-1.278, 5.11, -0.903], [-1.278, 7.665, -0.903], [3.832, 5.11, -0.903], [1.278, 5.11, -0.903], [1.278, 7.665, -0.903], [-2.555, 2.555, 0.0], [-2.555, 5.11, 0.0], [5.11, 5.11, 0.0], [0.0, 2.555, 0.0], [0.0, 5.11, 0.0], [0.0, 7.665, 0.0], [2.555, 2.555, 0.0], [2.555, 5.11, 0.0], [-2.555, 3.832, 0.903], [-2.555, 6.387, 0.903], [0.0, 1.278, 0.903], [0.0, 3.832, 0.903], [0.0, 6.387, 0.903], [0.0, 8.942, 0.903], [2.555, 3.832, 0.903], [2.555, 6.387, 0.903], [3.832, 6.387, 1.807], [-1.278, 3.832, 1.807], [-3.832, 3.832, 1.807], [1.278, 1.278, 1.807], [1.278, 3.832, 1.807], [1.278, 6.387, 1.807], [-1.278, 6.387, 1.807], [3.832, 3.832, 1.807], [-1.278, 2.555, 2.71], [-1.278, 5.11, 2.71], [-3.832, 5.11, 2.71], [1.278, 2.555, 2.71], [1.278, 5.11, 2.71], [1.278, 7.665, 2.71], [-1.278, 7.665, 2.71], [3.832, 5.11, 2.71], [5.109, 5.104, 3.61], [0.003, 2.562, 3.607], [2.555, 7.674, 3.61], [-2.555, 5.095, 3.608], [2.551, 2.562, 3.607], [2.552, 5.108, 3.612], [0.005, 5.108, 3.61], [0.001, 7.672, 3.608], [-2.56, 6.393, 4.495], [-0.002, 1.282, 4.508], [-2.546, 3.824, 4.524], [0.005, 6.393, 4.504], [-0.005, 8.942, 4.514], [0.022, 3.832, 4.523], [2.554, 6.391, 4.509], [2.551, 3.832, 4.525], [-3.83, 6.351, 5.382], [-1.28, 6.375, 5.38], [-1.288, 1.274, 5.404], [-1.248, 3.827, 5.42], [1.283, 6.41, 5.413], [-1.277, 8.94, 5.425], [1.271, 8.926, 5.427], [1.278, 3.838, 5.453], [-1.285, 5.118, 6.265], [-3.825, 5.114, 6.289], [3.826, 5.078, 6.327], [1.272, 7.656, 6.331], [-1.252, 2.559, 6.326], [-1.274, 7.686, 6.33], [1.276, 5.129, 6.35], [1.265, 2.546, 6.382], [-2.533, 7.48, 7.105], [2.562, 5.277, 7.178], [-0.024, 2.174, 7.154], [-0.049, 5.258, 7.151], [0.038, 0.086, 7.199], [-2.544, 5.085, 7.219], [0.022, 7.536, 7.254], [-2.552, 2.6, 7.279], [-2.424, 6.412, 8.055], [2.676, 6.42, 8.082], [-2.643, 3.868, 8.11], [-0.163, 4.583, 8.421], [0.691, 9.098, 8.995], [-0.706, 1.006, 8.98], [-0.577, 6.368, 9.095], [-3.287, 6.173, 9.577], [1.176, 4.408, 9.507], [1.923, 6.623, 9.819], [-1.579, 4.02, 9.873], [3.449, 4.283, 10.506], [0.753, 2.633, 10.748], [0.245, 7.816, 10.87], [-1.325, 1.708, 11.145], [-1.883, 6.756, 11.258], [-4.488, 5.094, 11.611], [0.503, 5.304, 11.781], [2.068, 7.852, 12.139], [2.084, 3.349, 12.394], [-1.981, 4.787, 12.377], [3.103, 5.401, 12.764], [-0.347, 2.899, 13.099], [-0.558, 8.216, 13.217], [-3.129, 6.536, 13.55], [1.359, 6.541, 13.798], [-0.087, 0.466, 13.932], [-0.74, 5.555, 14.11], [-3.263, 3.9, 14.422], [1.602, 4.122, 14.696], [3.272, 6.686, 15.042], [-1.833, 7.308, 15.197], [-0.853, 3.656, 15.365], [-0.851, 9.368, 15.554], [0.824, 1.738, 15.927], [0.595, 7.044, 16.08], [-2.025, 5.381, 16.362], [2.501, 5.41, 16.708], [-4.047, 4.373, 16.734], [0.466, 4.362, 17.036]]}}], "notes_on_the_results": {"notes": ["the search could add or remove atoms at the chemical potentials given, as if from a reservoir, and the interface energy includes what that gained; had the two crystals been their only source, with pure elements left over, the same cells would give 4.59 J/m², or less if those elements reacted in turn"]}, "run_times": ["structure search with the learned potential PET-MAD, 2 runs (196 to 204 atoms): 1,397 to 1,692 s each on 16 vCPUs (AMD EPYC).", "r²SCAN relaxation in our DFT code, 2 runs (196 to 204 atoms): 374 to 488 s each on 16 vCPUs (AMD EPYC).", "r²SCAN single point in our DFT code (204 atoms): 1,048 s on 16 vCPUs (AMD EPYC).", "r²SCAN single point in our DFT code (196 atoms): 158 s on 16 vCPUs (AMD EPYC)."]}